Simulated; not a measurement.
{"formula": "K2BiAuCl6", "space_group": "P1", "property": "effective masses", "method": {"name": "r²SCAN+rVV10 without spin–orbit coupling or phonons, as the bare bands' conductivity masses, averaged over each edge's carriers at 300 K", "program": "The DFT code and BoltzTraP2 26.3.1", "known_error": "Without spin–orbit coupling, masses in compounds of Tl, Pb, Bi, Po or At can be far off, and in our tests on two lead chalcogenides were about four times the measured ones or more."}, "notes": ["A carrier's mass is the harmonic mean over directions.", "The distance to the next band is the least at one k-point, among the states within 0.1 eV of the edge.", "Spin–orbit coupling on its heavy atoms can change the masses markedly.", "Coordinates of k are in the reciprocal axes of the conventional cell.", "The remaining notes are on the crystal's structure and ground state.", "Without spin–orbit coupling, the gap in r²SCAN+rVV10 of a compound of Pb, Bi or Po can be far wider than the real one, as it is in PbTe and Bi₂Te₃.", "With spin–orbit coupling a gap in r²SCAN+rVV10 is usually too narrow, so it needn't be nearer the real one than the gap without."], "caution": "Some of these results are doubtful; see the notes after them.", "structure": {"cell": {"a": 7.595, "b": 7.637, "c": 7.354, "alpha": 118.05, "beta": 90.86, "gamma": 121.61}, "sites": [["K", "1a", 0, 0, 0], ["K", "1a", 0.4996, 0.9452, 0.427], ["Bi", "1a", 0.7222, 0.4005, 0.1306], ["Au", "1a", 0.1686, 0.3941, 0.8195], ["Cl", "1a", 0.0575, 0.4912, 0.3591], ["Cl", "1a", 0.3549, 0.2324, 0.7996], ["Cl", "1a", 0.4737, 0.3094, 0.3589], ["Cl", "1a", 0.5666, 0.9239, 0.8578], ["Cl", "1a", 0.8551, 0.8727, 0.3387], ["Cl", "1a", 0.9437, 0.5099, 0.8321]], "relaxed_in": "r²SCAN+rVV10", "starting_structure": "a calculated one from the Alexandria database"}, "values": {"electron_mass_mₑ": 1.4, "electron_masses_by_direction_mₑ": {"at 14° from a": 0.83, "at 17° from c": 2.0, "at 11° from the normal to the ac plane": 2.6}, "electron_density_of_states_mass_mₑ": 2.3, "effective_density_of_conduction_states_at_300_K_per_cm3": 9e+19, "conduction_bottom_at": "zone-boundary point k = (0, 0, 0.5)", "distance_to_the_next_conduction_band_eV": 0.49, "hole_mass_mₑ": 2.4, "hole_masses_by_direction_mₑ": {"at 9° from the normal to the ac plane": 1.1, "at 9° from c": 4.8, "at 5° from a": 9.3}, "hole_density_of_states_mass_mₑ": 5.4, "effective_density_of_valence_states_at_300_K_per_cm3": 3.1e+20, "valence_top_at": "near k = (0.15, −0.41, 0.69)", "distance_to_the_next_valence_band_eV": 0.3}, "ground_state": {"method": "r²SCAN+rVV10", "program": "dft", "energy_above_hull_meV_per_atom": 86, "magnetic_order": "none"}, "notes_on_the_results": {"notes": ["HSE06 puts the conduction bottom at zone-boundary point k = (0, 0.5, −0.5), so the electrons' masses may differ from these.", "The remaining notes are on the crystal's structure and ground state.", "The crystal's relaxation moved far from the starting structure."]}, "run_times": {"this_property": ["r²SCAN+rVV10 single point with band energies, 5 runs (10 atoms, 3×3×3 k-mesh): from 9 s (bands at 106 k-points) to 38 s (bands at 320 k-points) on 16 vCPUs, summing to 2.1 min.", "r²SCAN+rVV10 single point with band energies (10 atoms, 3×3×3 k-mesh, bands at 1 k-point): 12 s on 4 vCPUs (Intel Xeon).", "BoltzTraP2, band interpolation and Boltzmann transport (10 atoms, 3 bands, 632 irreducible k-points): 7 s on 4 vCPUs (AMD EPYC).", "Together these used 34 vCPU-minutes."]}}